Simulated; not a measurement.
{"formula": "BaCa2Au2", "space_group": "Cmc2_1", "property": "orbital make-up of the electronic states", "method": {"name": "r²SCAN, with Löwdin's projections of the states", "program": "our DFT code", "known_error": "In our tests on 61 crystals, our DFT code and VASP agreed within 0.05 eV on a centre and 1 point on a share nine times in ten, but another choice of orbitals often changes a share by 10 to 60% of itself, and typically moves a centre by 0.1 eV, or by 0.3 for an early metal's d and 0.7 for a metal's p."}, "notes": ["Our DFT code projects the states on free atoms' orbitals, made orthogonal by Löwdin's method, and our own script averages over energy, so counts and shares are approximate.", "A shell's centre is the mean energy of the middle 80% of its filled states, over all its element's atoms, and its marks are the means around their 10% and 90% points. Its count includes its share of the bonds, so a formally empty shell has one too.", "Energies are from the Fermi level, and states are counted down to −12 eV, or −17 for Ba 5p. A shell may have gaps between its marks, so its centre is a mean and needn't be a level. Weight in a distant band can pull a mark far out, and the centre too.", "Densities of states are of both spins, and are converged to about 5%, except beside narrow peaks and in dips. Those at the Fermi level are averaged over about 0.1 eV, so beside a steep edge they take in its tail.", "The empty d shells of Ba and Ca are projected on for the shares, and not for the counts.", "The d shells of Ba and Ca are wide enough to take in part of the neighbours' states, so their weight at the Fermi level can be too high.", "These states are calculated without spin–orbit coupling, which would split Au 5d and Ba 5p."], "caution": "Some of these results are doubtful; see the notes after them.", "values": {"filled_shells": {"Ba 5p": {"electrons_per_atom": 6.0, "centre_eV": -14.35, "lower_mark_eV": -14.5, "upper_mark_eV": -14.2}, "Au 5d": {"electrons_per_atom": 9.9, "centre_eV": -4.75, "lower_mark_eV": -5.0, "upper_mark_eV": -4.5}}, "states_at_the_fermi_level_per_eV_per_atom": 0.64, "mean_states_per_eV_per_atom_in_ranges_from_the_fermi_level": {"−1.5 to 0 eV": 0.49, "−0.3 to 0 eV": 0.5, "0 to 0.3 eV": 0.75, "0 to 1.5 eV": 0.9}, "shares_at_the_fermi_level_percent": {"Ca 3d": 29, "Ba 5d": 28, "Au 5d": 2, "the rest": 41}, "states_at_the_fermi_level_per_eV_per_atom_of_its_element": {"Ba 5d": 0.9, "Ca 3d": 0.46, "Au 5d": 0.031}}, "structure": {"cell": {"a": 4.383, "b": 14.89, "c": 9.703}, "sites": [["Ba", "4a", 0, 0.0996, 0], ["Ca", "4a", 0, 0.1803, 0.369], ["Ca", "4a", 0, 0.3895, 0.1474], ["Au", "4a", 0, 0.2494, 0.6715], ["Au", "4a", 0, 0.4549, 0.8442]], "relaxed_in": "r²SCAN", "starting_structure": "a calculated one from the Alexandria database"}, "ground_state": {"method": "r²SCAN", "program": "our DFT code", "energy_above_hull_meV_per_atom": 49, "magnetic_order": "none"}, "notes_on_the_results": {"notes": ["Within 1.5 eV of the Fermi level the density of states, per eV and atom and averaged over about 0.1 eV, is highest (1.15) at +0.55 eV. Within 1.5 eV of the Fermi level it is lowest (0.28) at −0.75 eV.", "The rest of the states lies in shells that aren't named, such as most elements' outer s, or in no orbital, as between the atoms. At the Fermi level it is so large that the named shells are a poor description. Most metals' empty p shells aren't projected on, so their neighbours' counts and shares take in part of that weight."]}, "run_times": {"this_property": ["Our DFT code, r²SCAN single point with density of states, 2 runs (10 atoms, 324 k-points, 1,792-point k-mesh for the density of states): 86 s to 1.8 min each on 16 vCPUs (AMD EPYC).", "Of these, the runs added for the analysis of the shells (methods run: r²SCAN) used 29 vCPU-minutes.", "Of these, the runs added for the analysis of the Fermi level (methods run: r²SCAN) used 23 vCPU-minutes.", "A calculation may also rest on runs that weren't added for it."]}}